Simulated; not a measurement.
{"formula": "KAgFe2Cl8", "space_group": "P-3m1", "property": "magnetic ground state among collinear orders", "method": {"name": "r²SCAN+U+rVV10 (U = 2.5 eV on Fe)", "program": "dft", "known_error": "On oxides and halides with a U in our tests, it told rightly whether a magnet has a net moment or is an antiferromagnet in 158 of 184, missed measured ordered moments by 0.3 μB on average, and gave an order to 10 of 11 that really have none. Its competing phases and elements may have used any of our builds. Put on one zero, their energies agreed within 0.13 meV per atom in nine of ten, but about one magnetic run in fifty ended in another state."}, "notes": ["The moments are spins alone, and a site's is that within a sphere whose radius is about 0.4 of its atom's shortest bond.", "A label such as Cl1 counts that element's sites, in the structure's order.", "In our tests on five chlorides and bromides, the gap in r²SCAN with a U was up to 1.5 eV too narrow."], "caution": "Some of these results are doubtful; see the notes after them.", "structure": {"cell": {"a": 7.172, "c": 8.289}, "sites": [["K", "1a", 0, 0, 0], ["Ag", "1b", 0, 0, 0.5], ["Fe", "2d", "1/3", "2/3", 0.2005], ["Cl", "2d", "1/3", "2/3", 0.9375], ["Cl", "6i", 0.1654, 0.8346, 0.2913]], "relaxed_in": "r²SCAN+U+rVV10 (U = 2.5 eV on Fe)", "starting_structure": "a calculated one from the Alexandria database"}, "values": {"magnetic_order": "antiferromagnetic", "kind_of_order_is_decided_in_this_method": true, "net_moment_μB_per_formula_unit": 0.0, "site_moments_μB": {"Fe": [3.87, -3.87], "Cl1": [0.16, -0.16], "Cl2": [0.13, -0.13]}, "list_of_orders": [{"order": "the ground state's order (spins opposed in 1/3 of the Fe–Fe pairs at 5.31 Å and 2/3 at 6.46 Å)", "energy_meV_per_magnetic_atom": -16.3}, {"order": "spins opposed in 2/3 of the Fe–Fe pairs at 5.31 Å and 2/3 at 6.46 Å", "energy_meV_per_magnetic_atom": -16.1}, {"order": "spins opposed in 1/3 of the Fe–Fe pairs at 5.31 Å and 1/3 at 6.46 Å", "energy_meV_per_magnetic_atom": -14.4}, {"order": "spins opposed in 2/3 of the Fe–Fe pairs at 5.31 Å and 1/3 at 6.46 Å", "energy_meV_per_magnetic_atom": -14.3}, {"order": "spins opposed in all of the Fe–Fe pairs at 5.31 Å and all at 6.46 Å", "energy_meV_per_magnetic_atom": -8.8}, {"order": "parallel spins", "energy_meV_per_magnetic_atom": 0}]}, "ground_state": {"method": "r²SCAN+U+rVV10", "program": "dft", "energy_above_hull_meV_per_atom": 62}, "notes_on_the_results": {"notes": ["By their coarse meshes of k-points, the list's energies can be several meV off.", "Spins are opposed in 1/3 of the Fe–Fe pairs at 5.31 Å and in 2/3 at 6.46 Å. The spins form alternating (101) layers, 5.0 Å apart.", "This is the lowest state found from nine collinear starts. The list's distances and energies, per Fe, are from rougher runs with fewer k-points, on the structure relaxed from parallel spins. With the full k-points, and relaxed only where that promised a gain, this state lies 16.2 meV per Fe below parallel spins. Relaxing this order promised next to no gain, so its structure is the one to which the parallel start relaxed. The list leaves out further states, from −9.1 up."]}}